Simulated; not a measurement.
{"formula": "PbTe", "space_group": "Fm-3m", "property": "the band gap in LAK, TASK, mTASK or HLE17, semilocal stand-ins for a hybrid", "method": {"name": "a meta-GGA made for gaps, starting from the crystal as relaxed in r²SCAN+rVV10", "program": "VASP 6.6.1", "settings": {"functional": "HLE17"}, "run_in": "HLE17", "in_general": "Each meta-GGA is self-consistent on the ground state's structure and magnetic order, without spin–orbit coupling. In our tests against measured gaps, mean errors for s–p semiconductors and wide-gap insulators were: TASK +0.1 and −0.5 eV, mTASK +0.4 and +0.5, LAK −0.2 and −2.4, HLE17 −0.3 and −1.7, and r²SCAN −0.6 and −2.5. All were low for oxides with empty d shells, and TASK averaged −0.7 in oxides and fluorides. VASP gives the levels, and our own scripts find the band edges. Any check in GPAW calls Libxc through a wrapper of our own for LAK and HLE17, and makes some of its PAW files afresh.", "caveats": ["HLE17's authors scaled its exchange and correlation empirically, partly to match semiconductors' measured band gaps, and this crystal may have been among those used."]}, "values": {"band_gap_in_HLE17_in_eV": 1.36, "excess_of_the_least_direct_gap_over_the_band_gap_in_HLE17_in_eV": 0}, "structure": {"cell": {"a": 6.492}, "sites": [["Pb", "4a", 0, 0, 0], ["Te", "4b", 0.5, 0.5, 0.5]], "relaxed_in": "r²SCAN+rVV10", "starting_structure": "a measured one from the Crystallography Open Database"}, "notes_on_the_results": {"notes": ["Band gap in HLE17, by VASP, on the structure that r²SCAN+rVV10 gave: 1.36 eV, direct, at L.", "Band gap in r²SCAN+rVV10 itself, by our DFT code in the ground state: 1.02 eV, direct, at L."]}, "run_times": {"this_calculation": ["VASP, HLE17 ground state and band-edge search (2 atoms, 5×5×5 k-mesh): 55 s on 16 vCPUs (AMD EPYC)."]}}